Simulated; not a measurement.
{"formula": "ScCu2Ga2", "space_group": "P4/nmm", "property": "electric field gradients and quadrupole couplings", "method": {"name": "r²SCAN", "program": "dft", "known_error": "In our tests on 74 crystals, 83 quadrupole couplings of various elements lay typically 10% from the measured ones, and within 25% four times in five, though small ones can be far off."}, "caution": "Some of these results are doubtful; see the notes after them.", "structure": {"origin_choice": 2, "cell": {"a": 3.877, "c": 10.401}, "sites": [["Sc", "2c", 0.25, 0.25, 0.2509], ["Cu", "2a", 0.75, 0.25, 0], ["Cu", "2c", 0.25, 0.25, 0.6406], ["Ga", "2b", 0.75, 0.25, 0.5], ["Ga", "2c", 0.25, 0.25, 0.8621]], "relaxed_in": "r²SCAN", "starting_structure": "a calculated one from the Alexandria database"}, "values": {"sites": null}, "ground_state": {"method": "r²SCAN", "program": "dft", "energy_above_hull_meV_per_atom": 53, "magnetic_order": "none"}, "notes_on_the_results": {"notes": ["The gradients are for atoms at rest. Vzz is the tensor's principal value of largest size, in 10²¹ V/m², and η its asymmetry. C_Q is the size of eQVzz/h, for ⁶³Cu, which has spin 3/2 and Q = −220 mb (Stone, IAEA, INDC(NDS)-0833, 2021). A site's number counts its element's sites in the structure's order. None is given as a value, since a gradient at Cu didn't settle.", "The gradient at Cu1 didn't settle, since its Vzz of about −0.25 changes by 0.14 on a coarser mesh of k-points.", "At Cu2, Vzz = −0.090 along c (towards a neighbouring Ga) and η = 0, so ⁶³Cu has C_Q = 0.478 MHz and its NQR line at 0.239 MHz. A coarser mesh of k-points changes it by 14%.", "By Löwdin's projections, Cu2's d orbitals hold 9.69 electrons, and dxy + dx²−y² − (dxz + dyz)/2 − dz² is +0.01, with z along the axis of Vzz. These counts move charge from anions to cations, so they compare only between sites with like neighbours, and to about 0.03 electron. A positive imbalance makes Vzz more positive, but uneven p orbitals, which aren't counted, often outweigh it.", "Vzz at other sites: Sc +2.03, Ga1 −2.72, Ga2 −1.74.", "At another element's site that isn't called unsure, a coarser mesh of k-points may change the gradient by up to a quarter, or by 0.04 × 10²¹ V/m² where it is small.", "The remaining notes are on the crystal's structure and ground state.", "Another structure of this formula, one from Alexandria in space group Immm, lies 16 meV per atom below the crystal."]}, "run_times": {"this_property": ["r²SCAN single point with electric field gradients (10 atoms, 2,560 k-points): 25 s on 16 vCPUs (Intel Xeon).", "r²SCAN single point with electric field gradients (10 atoms, 1,152 k-points): 67 s on 4 vCPUs (Intel Xeon).", "r²SCAN single point (10 atoms, 588 k-points): 87 s on 4 vCPUs (Intel Xeon).", "Together these used 17 vCPU-minutes."]}}